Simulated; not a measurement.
{"formula": "MnSbO", "space_group": "P4/nmm", "property": "Bader charges", "method": {"name": "r²SCAN+rVV10, with Bader's analysis of the density", "program": "our DFT code", "known_error": "In our tests on over 100 crystals, our DFT code's and VASP's mean charges of an element differed by 0.01 e in the median, and by about 0.3 e at most, in perchlorates, where our DFT code's match a calculation with all the electrons."}, "notes": ["A Bader charge is not an oxidation state: in a salt it's usually smaller, and in an alloy it also counts how the atoms share the space.", "Our own script averages the atoms' charges, and gives any maximum of the density on a bond between two like atoms of a non-metal or metalloid to those atoms.", "Electrons between the atoms, as in an electride, count as an atom's unless the density has a maximum there.", "The values leave out spin–orbit coupling.", "The remaining notes are on the crystal's structure and ground state.", "Without a U, r²SCAN+rVV10 can turn an insulating oxide or halide with moments into a metal.", "r²SCAN+rVV10 can give a metal moments that are too large, or that the real one lacks, and can choose the wrong order.", "r²SCAN's large moments on Mn made several metals' volumes over 5% too large in our tests."], "caution": "The crystal's structure or ground state is in some doubt; see the notes after the results.", "values": {"mean_charges_e": {"Mn": 1.46, "Sb": -0.14, "O": -1.32}, "mean_basin_volumes_Å3": {"Mn": 11.5, "Sb": 32.4, "O": 14.3}}, "structure": {"origin_choice": 2, "cell": {"a": 3.969, "c": 7.384}, "sites": [["Mn", "2c", 0.25, 0.25, 0.0497], ["Sb", "2c", 0.25, 0.25, 0.4343], ["O", "2a", 0.75, 0.25, 0]], "relaxed_in": "r²SCAN+rVV10", "starting_structure": "a calculated one, made by putting other elements into a structure from the Materials Project or the Crystallography Open Database and relaxing it with the learned potential PET-OMat"}, "ground_state": {"method": "r²SCAN+rVV10", "program": "our DFT code", "energy_above_hull_meV_per_atom": 142, "magnetic_order": "antiferromagnetic"}, "notes_on_the_results": {"notes": ["The remaining notes are on the crystal's structure and ground state.", "The crystal's relaxation moved far from the starting structure.", "The crystal's relaxation began in space group Pmn2_1 with 6 atoms in the primitive cell, and ended within 0.03 Å of the higher symmetry of space group P4/nmm.", "The crystal's strongest bonds, judged by their lengths, formed layers before its relaxation, and now form a three-dimensional network."]}, "run_times": {"this_property": ["Our DFT code, r²SCAN+rVV10 single point with Bader charges (12 atoms, 420 k-points, spin-polarised): 74 s on 16 vCPUs (AMD EPYC)."]}}